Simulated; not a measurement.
{"formula": "SrSnO3", "space_group": "C2/c", "property": "elastic stiffness", "method": {"name": "r²SCAN, from the stresses under strains of about 1% with the atoms relaxed, at 0 K", "program": "dft", "known_error": "In our tests of r²SCAN on semiconductors and insulators without moments, the bulk modulus was typically 6% from the measured one (167 crystals), and the shear modulus 4%, mostly too high (57)."}, "notes": ["The constants are the independent ones, in Voigt's notation, with x along a and y in the plane of a and b.", "The values leave out spin–orbit coupling.", "The remaining notes are on the crystal's structure and ground state.", "The gap in r²SCAN is typically 20 to 30% too narrow, by our tests."], "structure": {"cell": {"a": 11.175, "b": 9.969, "c": 5.471, "beta": 93.51}, "sites": [["Sr", "8f", 0.2138, 0.1091, 0.2851], ["Sn", "4e", 0, 0.42, 0.25], ["Sn", "4e", 0, 0.7651, 0.25], ["O", "8f", 0.0964, 0.4242, 0.9306], ["O", "8f", 0.0985, 0.2858, 0.4524], ["O", "8f", 0.1347, 0.1179, 0.8647]], "relaxed_in": "r²SCAN", "starting_structure": "a calculated one from the Alexandria database"}, "values": {"bulk_modulus_GPa": null, "shear_modulus_GPa": null, "young_modulus_GPa": null, "poisson_ratio": null, "elastically_stable": false, "elastic_constants_GPa": {"C11": 164, "C12": 95.2, "C13": 58.0, "C22": 154, "C23": 98.6, "C33": 187, "C44": 51.9, "C55": 44.7, "C66": -17.3, "C15": -8.6, "C25": -15.5, "C35": 7.5, "C46": 16.0}, "density_g_per_cm3": 5.55}, "measured": ["Measured on SrSnO3 (orthorhombic, Pnma): density 6.56 g/cm³ (powder, X-ray density).", "Measured on SrSnO3 (perovskite, Pnma): density 6.434 g/cm³ (from unit-cell volume)."], "ground_state": {"method": "r²SCAN", "program": "dft", "energy_above_hull_meV_per_atom": 116, "magnetic_order": "none"}, "notes_on_the_results": {"notes": ["The crystal is mechanically unstable, and has no moduli: a strain in the proportions ε₄ = −0.2, ε₆ = 1 lowers its energy.", "The remaining notes are on the crystal's structure and ground state.", "The crystal lies 116 meV per atom above another structure of this formula, a measured one (COD 9014162) in space group Pnma."]}, "run_times": {"this_property": ["r²SCAN relaxation in a fixed cell for the elastic constants, 9 runs (20 atoms, 64 k-points): from 18 s (5 steps) to 42 s (6 steps) on 16 vCPUs, summing to 3.8 min."]}}